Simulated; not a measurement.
{"formula": "Sc4Pd2Ga", "space_group": "R-3m", "property": "electric field gradients and quadrupole couplings", "method": {"name": "r²SCAN", "program": "our DFT code", "known_error": "In our tests on 74 crystals, 83 quadrupole couplings of various elements lay typically 10% from the measured ones, and within 25% four times in five, though small ones can be far off."}, "notes": ["The gradients are for atoms at rest. Vzz is the tensor's principal value of largest size. A coupling is the size of eQVzz/h, for the isotope's tabulated quadrupole moment Q (Stone, IAEA, INDC(NDS)-0833, 2021). A site's number counts its element's sites in the structure's order.", "The gradient at Pd is what is left of large parts that cancel. In our repeats of gradients over 0.3 × 10²¹ V/m² that passed our other checks, our DFT code's and VASP's sizes differed by over a quarter at 3 of 36 sites of Pd and 12 of 55 of Pt."], "caution": "Some of these results are doubtful; see the notes after them.", "values": {"sites": {"Sc1": {"Vzz_1e21_V_per_m2": -3.16, "asymmetry": 0.0, "isotope": "45Sc", "quadrupole_coupling_size_MHz": 16.8, "highest_NQR_line_MHz": 3.6}, "Sc2": {"Vzz_1e21_V_per_m2": 2.33, "asymmetry": 0.0, "isotope": "45Sc", "quadrupole_coupling_size_MHz": 12.4, "highest_NQR_line_MHz": 2.65}, "Pd": {"Vzz_1e21_V_per_m2": -0.41, "asymmetry": 0.0, "isotope": "105Pd", "quadrupole_coupling_size_MHz": 6.6, "highest_NQR_line_MHz": 1.98}, "Ga": {"Vzz_1e21_V_per_m2": -1.55, "asymmetry": 0.0, "Vzz_axis": "along c (towards a neighbouring Sc)", "isotope": "69Ga", "quadrupole_coupling_size_MHz": 6.41, "highest_NQR_line_MHz": 3.21}}}, "structure": {"cell": {"a": 4.641, "c": 22.398}, "sites": [["Sc", "6c", 0, 0, 0.129], ["Sc", "6c", 0, 0, 0.3823], ["Pd", "6c", 0, 0, 0.2546], ["Ga", "3a", 0, 0, 0]], "relaxed_in": "r²SCAN", "starting_structure": "a calculated one from the Alexandria database"}, "ground_state": {"method": "r²SCAN", "program": "our DFT code", "energy_above_hull_meV_per_atom": 102, "magnetic_order": "none"}, "notes_on_the_results": {"notes": ["By Löwdin's projections, Ga's p orbital along the axis of Vzz holds 1.01 electrons, and the two across it 0.98 each on average. These counts move charge from anions to cations, so they compare only between sites with like neighbours, and to about 0.03 electron. In our tests an imbalance of under 0.2 electron followed the gradient poorly.", "At Sc1, Sc2 and Pd, a coarser mesh of k-points may change the gradient by up to a quarter, or by 0.04 × 10²¹ V/m² where it is small."]}, "run_times": {"this_property": ["Our DFT code, r²SCAN single point with electric field gradients (7 atoms, 2,916 k-points): 15 s on 16 vCPUs (AMD EPYC).", "Our DFT code, r²SCAN single point with electric field gradients (7 atoms, 1,372 k-points): 39 s on 4 vCPUs (Intel Xeon).", "Our DFT code, r²SCAN single point (7 atoms, 864 k-points): 13 s on 4 vCPUs (AMD EPYC).", "Together these used 7.5 vCPU-minutes."]}}